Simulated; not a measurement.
{"material": "amorphous SiO₂/largely crystalline HfO₂ with an oxide layer of 50% Ca and 50% Mg", "family": "dipole layers between amorphous silica and largely crystalline hafnia", "design": {"dopant": "Mg", "codopant": "Ca", "share": 50}, "added_cations_1e14_per_cm2": {"Ca": 3.63, "Mg": 3.63}, "method": "Learned potentials made this structure. NEP89 quenched the two films, and PET-MAD relaxed them, and then, with every mass set to 25 u, melted the middle of the stack at 5000 K, held it at 3200 K for 4.5 ps, cooled it to 1400 K in 9 ps and then to 100 K, and relaxed it. r²SCAN at 500 eV (PAW, Γ point, dipole correction) then relaxed it for up to 12 steps, towards 0.12 eV/Å. Atoms tagged 0 stayed where the potentials put them, and those tagged 2 moved as one body. The undoped stacks' and crystalline oxides' values were calculated beforehand in the DFT code, with the same PAW files. A threshold shift is the vacuum step of a blank, which is the same stack with a layer of HfO₂, less this stack's.", "check_against_measurements": "This method missed its check: for six elements, differences between mean shifts were 0.32 V off, where 0.25 was allowed and predicting no change gives 0.44. That supports a large change's direction, and not its size. The other quantities are unchecked. No measured shift was compared for Ca.", "limits": "There is no silicon channel, gate metal or fixed charge, and the layer was put at the interface by hand. The potentials have no explicit long-range electrostatics. PET-MAD's energies favour large dipoles more than r²SCAN's do, so it probably exaggerates differences between layers. The slab's free faces can set its gap. The melt's height is fixed by an assumed volume for each oxide, which the added thickness mostly repeats.", "note": "This is one small glass. Its step scatters from glass to glass by 0.6 to 1.2 V, depending on the layer, so only the mean of many is a prediction. A state's shares are as the DFT code divides it among the atoms, and another division would give other shares.", "zero_of_the_shifts": "The blank only adds HfO₂ to HfO₂, which should shift nothing, yet its vacuum step lies 0.26 ± 0.05 V from that of the stack with no layer, for an unknown cause. So the zero of these shifts is unsure by about that much, and those from the blank were mostly more negative than the measured ones.", "threshold_shift_of_all_cells_V": {"mean": -0.598, "standard_error": 0.076, "cells": 128, "mean_from_the_stack_with_no_layer": -0.333}, "r2SCAN": {"vacuum_step_hafnia_less_silica_eV": -1.144, "slab_gap_eV": 4.094, "highest_filled_state_shares": {"O": 0.95, "Si": 0.04, "Hf": 0.0, "Ca": 0.0, "Mg": 0.01}, "lowest_empty_state_shares": {"O": 0.37, "Si": 0.0, "Hf": 0.62, "Ca": 0.0, "Mg": 0.0}, "threshold_shift_V": -0.558, "largest_force_left_eV_per_angstrom": 0.056, "dopants": {"Ca": {"effective_coordination_number": 5.05, "oxygen_bond_angstrom": 2.39, "share_of_its_oxygens_on_Si": 0.45, "share_of_its_oxygens_on_Hf": 0.68}, "Mg": {"effective_coordination_number": 3.56, "oxygen_bond_angstrom": 1.968, "share_of_its_oxygens_on_Si": 0.71, "share_of_its_oxygens_on_Hf": 0.43}}, "Si_O_Si_bridges": 41, "oxygens_on_one_Si": 14, "O_O_bonds": 0}, "structure_from_the_learned_potentials": {"cell_angstrom": [10.5, 10.5, 28.0], "elements": "O O O O O Si Si Si Si O Si Si O O O O O O O O Si Si O O Si Si O O O O Si O O Si Si O O Si O O Si Si Si Si O Si O O O O O O Si Si O O O Si O O O O O Si O O O O O Si O O Hf O Hf Hf Hf Hf O O O O O O O O O O O Hf O O O O O O O O O O O O O O Hf Hf Hf O O O O O Hf Hf Hf O O O O O Hf Hf Hf Hf Hf Hf O Hf O Hf Hf O O O O O Hf Hf O O Hf O O O O Ca O O O Mg Ca O Mg Ca Mg O Mg O Ca O", "tags": "0110100111100100111001010110001111000011111110111000011100000000001110012211112111212112212221211212122112122121212112121221222211221111212221121111111111111111", "positions_angstrom": [[1.5, 6.109, 8.418], [0.324, 2.447, 11.072], [0.957, 10.281, 11.065], [9.453, 1.032, 5.091], [2.086, 3.248, 15.758], [4.208, 8.184, 6.096], [9.647, 2.476, 5.886], [1.512, 2.542, 14.402], [1.609, 8.905, 10.465], [3.098, 9.327, 9.825], [7.899, 5.103, 9.232], [3.072, 6.487, 8.285], [7.533, 4.379, 7.788], [1.551, 3.549, 13.162], [8.498, 3.562, 5.473], [2.8, 2.696, 7.41], [2.797, 1.827, 9.859], [1.638, 5.017, 11.093], [6.334, 4.968, 12.129], [9.347, 2.106, 7.449], [7.524, 4.675, 6.201], [0.627, 3.91, 11.857], [7.769, 8.031, 7.53], [5.282, 3.087, 10.252], [6.704, 9.218, 7.56], [0.078, 6.794, 8.743], [7.824, 3.801, 10.281], [3.265, 4.152, 5.326], [8.193, 6.123, 5.817], [9.105, 8.671, 5.29], [4.199, 1.955, 10.73], [3.915, 2.387, 12.256], [9.342, 0.646, 9.594], [6.726, 7.877, 13.775], [9.963, 10.041, 5.603], [0.976, 9.902, 5.083], [5.645, 8.907, 6.375], [2.952, 1.328, 8.275], [7.733, 6.649, 14.127], [4.94, 0.421, 10.894], [6.521, 3.641, 11.215], [2.669, 6.273, 11.252], [10.195, 0.93, 10.981], [5.135, 2.372, 13.342], [9.442, 5.767, 9.288], [2.338, 2.895, 5.854], [9.292, 0.505, 12.239], [3.564, 6.545, 9.844], [6.792, 6.157, 9.596], [3.351, 7.867, 7.45], [0.69, 3.065, 5.722], [9.98, 10.101, 7.225], [4.397, 5.188, 5.964], [4.569, 10.006, 9.563], [5.802, 9.116, 8.996], [6.545, 2.449, 12.421], [5.934, 4.643, 5.761], [2.359, 10.478, 5.698], [3.961, 5.355, 7.533], [3.424, 9.337, 5.276], [2.252, 0.192, 7.33], [2.692, 1.472, 5.104], [4.458, 0.77, 8.539], [8.807, 7.499, 6.423], [10.143, 7.243, 7.286], [4.354, 6.725, 5.349], [0.479, 8.19, 9.525], [9.789, 4.608, 12.284], [5.341, 7.27, 14.552], [9.003, 0.622, 8.006], [7.481, 0.161, 7.577], [1.915, 7.724, 11.551], [3.925, 4.998, 22.488], [5.075, 3.247, 22.913], [7.89, 8.25, 18.75], [3.729, 7.859, 15.674], [3.69, 0.366, 15.427], [0.647, 9.697, 17.308], [10.325, 3.257, 22.917], [3.985, 0.797, 18.833], [7.344, 8.3, 16.932], [1.137, 3.237, 19.344], [2.633, 3.255, 22.864], [5.204, 0.969, 14.102], [5.396, 4.999, 21.099], [8.997, 3.343, 18.316], [8.898, 6.531, 18.416], [5.394, 8.5, 21.096], [10.322, 10.256, 22.912], [5.71, 1.48, 18.265], [7.88, 10.254, 22.862], [7.922, 8.504, 20.905], [5.396, 1.502, 21.094], [6.036, 3.225, 19.204], [2.63, 10.252, 22.859], [9.358, 9.717, 18.528], [4.657, 2.013, 16.583], [2.674, 1.507, 20.904], [7.245, 9.33, 14.277], [2.672, 8.506, 20.9], [3.177, 5.85, 15.81], [5.072, 10.251, 22.909], [5.07, 6.749, 22.911], [5.704, 4.942, 16.918], [10.037, 3.268, 16.432], [1.26, 10.257, 21.386], [2.115, 1.557, 18.693], [7.923, 5.003, 20.907], [10.321, 6.753, 22.913], [2.894, 9.173, 14.554], [7.878, 6.757, 22.862], [7.579, 1.11, 17.231], [6.514, 3.251, 21.387], [8.832, 1.219, 18.733], [1.264, 3.257, 21.388], [6.613, 10.268, 19.247], [6.413, 6.778, 19.303], [7.925, 1.506, 20.906], [1.886, 8.017, 17.022], [7.882, 3.254, 22.864], [5.145, 5.212, 18.791], [3.923, 8.5, 22.485], [9.173, 8.504, 22.49], [9.972, 5.011, 19.05], [6.51, 6.751, 21.388], [9.176, 5.003, 22.491], [2.629, 6.756, 22.855], [3.928, 1.5, 22.488], [4.526, 9.398, 16.628], [4.016, 3.949, 16.166], [6.511, 10.252, 21.387], [0.144, 8.506, 21.1], [3.392, 4.279, 18.076], [8.756, 4.285, 15.406], [6.361, 8.099, 12.205], [4.918, 3.694, 14.282], [9.177, 1.506, 22.491], [2.151, 6.067, 17.716], [0.146, 1.51, 21.1], [2.674, 5.001, 20.902], [1.259, 6.755, 21.384], [0.006, 1.404, 17.646], [2.307, 1.173, 14.107], [0.144, 5.005, 21.098], [3.906, 6.796, 18.408], [4.024, 8.987, 18.975], [1.415, 10.301, 19.268], [10.497, 2.102, 14.804], [3.884, 6.134, 12.25], [8.014, 9.854, 15.977], [7.649, 6.076, 16.361], [9.993, 9.687, 15.741], [8.495, 4.991, 13.538], [0.42, 10.308, 13.81], [5.056, 5.516, 13.555], [0.432, 4.901, 17.239], [5.669, 6.655, 11.021], [1.012, 6.445, 19.294], [7.014, 10.466, 12.356], [2.183, 0.484, 16.842]]}, "structure_after_r2SCAN": {"cell_angstrom": [10.5, 10.5, 28.0], "elements": "O O O O O Si Si Si Si O Si Si O O O O O O O O Si Si O O Si Si O O O O Si O O Si Si O O Si O O Si Si Si Si O Si O O O O O O Si Si O O O Si O O O O O Si O O O O O Si O O Hf O Hf Hf Hf Hf O O O O O O O O O O O Hf O O O O O O O O O O O O O O Hf Hf Hf O O O O O Hf Hf Hf O O O O O Hf Hf Hf Hf Hf Hf O Hf O Hf Hf O O O O O Hf Hf O O Hf O O O O Ca O O O Mg Ca O Mg Ca Mg O Mg O Ca O", "tags": "0110100111100100111001010110001111000011111110111000011100000000001110012211112111212112212221211212122112122121212112121221222211221111212221121111111111111111", "positions_angstrom": [[1.5, 6.109, 8.418], [0.282, 2.353, 11.124], [0.937, 10.207, 11.081], [9.453, 1.032, 5.091], [2.01, 3.047, 15.792], [4.208, 8.184, 6.096], [9.647, 2.476, 5.886], [1.447, 2.374, 14.417], [1.598, 8.844, 10.471], [3.076, 9.28, 9.81], [7.89, 5.054, 9.254], [3.072, 6.487, 8.285], [7.533, 4.379, 7.788], [1.492, 3.429, 13.214], [8.498, 3.562, 5.473], [2.8, 2.696, 7.41], [2.763, 1.786, 9.86], [1.605, 4.922, 11.125], [6.305, 4.842, 12.16], [9.347, 2.106, 7.449], [7.524, 4.675, 6.201], [0.592, 3.815, 11.898], [7.769, 8.031, 7.53], [5.246, 3.013, 10.268], [6.704, 9.218, 7.56], [0.061, 6.764, 8.74], [7.788, 3.725, 10.274], [3.265, 4.152, 5.326], [8.193, 6.123, 5.817], [9.105, 8.671, 5.29], [4.155, 1.89, 10.747], [3.87, 2.303, 12.276], [9.339, 0.61, 9.592], [6.657, 7.711, 13.832], [9.963, 10.041, 5.603], [0.976, 9.902, 5.083], [5.645, 8.907, 6.375], [2.952, 1.328, 8.275], [7.66, 6.48, 14.189], [4.893, 0.358, 10.9], [6.496, 3.535, 11.224], [2.641, 6.18, 11.251], [10.161, 0.838, 11.006], [5.095, 2.226, 13.352], [9.436, 5.72, 9.277], [2.338, 2.895, 5.854], [9.246, 0.363, 12.237], [3.547, 6.482, 9.852], [6.795, 6.107, 9.654], [3.351, 7.867, 7.45], [0.69, 3.065, 5.722], [9.98, 10.101, 7.225], [4.397, 5.188, 5.964], [4.542, 9.977, 9.547], [5.788, 9.109, 8.98], [6.501, 2.324, 12.424], [5.934, 4.643, 5.761], [2.359, 10.478, 5.698], [3.961, 5.355, 7.533], [3.424, 9.337, 5.276], [2.252, 0.192, 7.33], [2.692, 1.472, 5.104], [4.458, 0.77, 8.539], [8.807, 7.499, 6.423], [10.143, 7.243, 7.286], [4.354, 6.725, 5.349], [0.445, 8.146, 9.548], [9.752, 4.52, 12.314], [5.255, 7.099, 14.568], [9.003, 0.622, 8.006], [7.481, 0.161, 7.577], [1.91, 7.646, 11.539], [3.835, 4.711, 22.534], [4.985, 2.96, 22.958], [7.783, 7.993, 18.796], [3.597, 7.664, 15.641], [3.608, 0.174, 15.438], [0.565, 9.46, 17.339], [10.235, 2.97, 22.962], [3.905, 0.531, 18.85], [7.267, 8.047, 16.972], [1.036, 2.958, 19.39], [2.543, 2.968, 22.909], [5.132, 0.81, 14.093], [5.305, 4.712, 21.144], [8.923, 3.079, 18.341], [8.807, 6.27, 18.469], [5.304, 8.213, 21.142], [10.231, 9.969, 22.957], [5.63, 1.2, 18.29], [7.789, 9.967, 22.908], [7.831, 8.217, 20.95], [5.306, 1.215, 21.14], [5.933, 2.934, 19.25], [2.54, 9.965, 22.905], [9.277, 9.458, 18.561], [4.578, 1.774, 16.611], [2.584, 1.22, 20.95], [7.174, 9.162, 14.337], [2.582, 8.219, 20.945], [3.126, 5.634, 15.866], [4.982, 9.964, 22.955], [4.98, 6.462, 22.957], [5.614, 4.706, 17.001], [9.969, 3.034, 16.461], [1.17, 9.97, 21.432], [2.036, 1.298, 18.725], [7.833, 4.716, 20.953], [10.231, 6.466, 22.958], [2.762, 8.994, 14.544], [7.788, 6.47, 22.908], [7.51, 0.844, 17.283], [6.423, 2.964, 21.433], [8.768, 0.968, 18.78], [1.173, 2.97, 21.434], [6.514, 9.97, 19.286], [6.318, 6.502, 19.343], [7.835, 1.219, 20.952], [1.831, 7.783, 17.063], [7.792, 2.967, 22.909], [5.032, 4.937, 18.876], [3.832, 8.213, 22.531], [9.083, 8.216, 22.536], [9.882, 4.749, 19.1], [6.419, 6.463, 21.433], [9.086, 4.716, 22.537], [2.538, 6.468, 22.901], [3.838, 1.213, 22.533], [4.428, 9.164, 16.605], [3.959, 3.728, 16.209], [6.421, 9.965, 21.432], [0.054, 8.219, 21.146], [3.294, 4.014, 18.102], [8.698, 4.072, 15.444], [6.307, 7.963, 12.264], [4.886, 3.524, 14.326], [9.086, 1.219, 22.537], [2.073, 5.824, 17.759], [0.056, 1.222, 21.146], [2.584, 4.714, 20.948], [1.168, 6.468, 21.429], [-0.068, 1.137, 17.679], [2.255, 1.015, 14.108], [0.054, 4.718, 21.144], [3.775, 6.506, 18.58], [3.894, 8.717, 19.015], [1.34, 10.035, 19.298], [10.437, 1.9, 14.806], [3.85, 6.004, 12.253], [7.956, 9.612, 16.044], [7.546, 5.833, 16.413], [9.937, 9.457, 15.762], [8.447, 4.83, 13.584], [0.36, 10.134, 13.832], [4.995, 5.345, 13.57], [0.351, 4.656, 17.288], [5.63, 6.546, 11.064], [0.918, 6.172, 19.34], [6.96, 10.314, 12.428], [2.104, 0.25, 16.857]]}, "run_times": ["melt and quench of 2 cells with the learned potential PET-MAD, 64 runs (160 atoms): 2,110 to 10,808 s each on 4 vCPUs (AMD EPYC, Intel Xeon).", "r²SCAN relaxation, 128 runs (160 atoms): 82 to 822 s each on 16 vCPUs (AMD EPYC, Intel Xeon).", "HSE06 single point, 4 runs (160 atoms): 378 to 899 s each on 16 vCPUs (AMD EPYC, Intel Xeon)."]}